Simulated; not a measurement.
{"formula": "ZnGaAsS", "space_group": "R3m", "property": "point defect", "of": {"defect": "C on As's site"}, "method": {"name": "HSE06 supercell at one k-point, with the atoms held where r²SCAN left them after a search in PBEsol, and corrected for its size", "program": "VASP 6.6.1, with our DFT code for the band gap and the permittivities, and pydefect 0.10.1 for the correction"}, "notes": ["Charges from +1 to −1 were calculated, in a supercell of 48 atoms whose images lie 10.4 Å apart. There, at one mean-value k-point, away from Γ, VASP relaxed ten defect structures with PBEsol, and then, with r²SCAN, the best at each charge that the defect held. A relaxation stops, often at its first step in the second functional, once it is predicted to gain under 4 meV more in the first or 8 meV in the second, and that gain is counted. One that runs out of steps may have up to 50 meV left. The size correction (after Kumagai and Oba) uses a static permittivity of 10.7 to 11.1 by axis.", "Only the nearest neighbours are listed, so longer bonds may be left out.", "A shallow level's depth isn't the hybrid's own, since the model takes its mass and permittivity from the study in r²SCAN.", "The remaining notes are on the crystal's structure and ground state.", "The gap in r²SCAN is typically 20 to 30% too narrow, by our tests."], "caution": "Some of these results are doubtful; see the notes after them.", "values": {"host_band_gap_eV": 1.92, "stable_charges": [0, -1], "transition_levels": [{"charges": "0/-1", "above_valence_band_eV": 0.04, "below_conduction_band_eV": 1.87, "kind": "shallow acceptor"}]}, "structure": {"cell": {"a": 3.922, "c": 19.163}, "sites": [["Zn", "3a", 0, 0, 0], ["Ga", "3a", 0, 0, 0.4974], ["As", "3a", 0, 0, 0.8732], ["S", "3a", 0, 0, 0.3748]], "relaxed_in": "r²SCAN", "starting_structure": "a calculated one, made by putting other elements into a structure from the Materials Project or the Crystallography Open Database and relaxing it with the learned potential PET-OMat"}, "ground_state": {"method": "r²SCAN", "program": "our DFT code", "energy_above_hull_meV_per_atom": 40, "magnetic_order": "none"}, "notes_on_the_results": {"notes": ["VASP then ran HSE06 on two of the defect's structures and on the perfect cell, with the atoms held. Those are the states that were stable in r²SCAN or might become so, and the hybrid hasn't tested any other charge. The valence-band top is the perfect cell's highest level, moved by r²SCAN's step from its k-point to the true top, and the gap of 1.9 eV is HSE06's by our DFT code.", "As the Fermi level rises through the gap, the defect's charge goes from 0 to −1. (0/−1) is shallow: no deeper state of its hole was found, and a hydrogen-like model with a calculated band mass of 0.39 free-electron masses binds it by roughly 0.045 eV. No positive state was found to be stable in the gap.", "Counting from the valence-band top, the study from r²SCAN's energies, in the same gap, has (0/−1) shallow, about 0.045 eV from the valence-band top by a hydrogen-like model.", "At a charge of −1, it has 3 Ga at 2.01 Å and 1 Zn at 2.04 Å, where As had 3 Ga at 2.41 Å and 1 Zn at 2.43 Å.", "In HSE06 some of the charge is in a band at a charge of 0, so that state is left out.", "These further numbers aren't settled. A state at a charge of 0 isn't counted, since some of the charge is in a band. If it is counted, then by HSE06's own states, at 0 and −1, (0/−1) lies 0.02 eV inside the valence band. The energy of so spread a hole depends on the cell. At its one k-point, the perfect crystal's highest filled level lies 0.36 eV below the valence-band top, and the hole gains up to 0.13 eV by exchange with itself."], "on_the_method": {"known_error": "Only two deep acceptors' levels were checked, which were 0.06 and 0.13 eV deeper than measured."}}, "run_times": {"this_property": ["Our DFT code, r²SCAN single point (4 atoms, 108 k-points): 7 s on 4 vCPUs (Intel Xeon).", "Our DFT code, HSE06 single point with band energies (4 atoms, 196 k-points, bands at 1 k-point): 32 s on 16 vCPUs (AMD EPYC).", "Our DFT code, r²SCAN single point with band energies (4 atoms, 256 k-points, bands at 4 k-points): 6 s on 4 vCPUs (AMD EPYC).", "Our DFT code, r²SCAN DFPT Γ-point phonons, permittivity and Born charges with their ground state (4 atoms, 256 k-points, 864-point k-mesh for the density and further k-points of its own for the field's response): 91 s on 4 vCPUs (AMD EPYC).", "pydefect, finite-size charge corrections, 10 runs: 2 to 3 s each on 4 vCPUs, summing to 26 s.", "Its runs, timed or not, include those on the perfect crystal, and the semilocal search for the defect's structures."]}}